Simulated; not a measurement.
{"formula": "C15H10N2OS", "space_group": "P-1", "property": "orbital make-up of the electronic states", "method": {"name": "r²SCAN+rVV10, with Löwdin's projections of the states", "program": "our DFT code", "known_error": "In our tests on 61 crystals, our DFT code and VASP agreed within 0.05 eV on a centre and 1 point on a share nine times in ten, but another choice of orbitals often changes a share by 10 to 60% of itself, and typically moves a centre by 0.1 eV, or by 0.3 for an early metal's d and 0.7 for a metal's p."}, "notes": ["Our DFT code projects the states on free atoms' orbitals, made orthogonal by Löwdin's method, and our own script averages over energy, so counts and shares are approximate.", "A shell's centre is the mean energy of the middle 80% of its filled states, over all its element's atoms, and its marks are the means around their 10% and 90% points. Its count includes its share of the bonds, so a formally empty shell has one too.", "What a shell has below the lowest energy that is counted, as in the 2s bands of N, O and F, is left out, so its count can be short.", "Energies are from the valence-band top, and states are counted down to −12 eV. A shell may have gaps between its marks, so its centre is a mean and needn't be a level. Weight in a distant band can pull a mark far out, and the centre too.", "The shares of the highest filled and the lowest empty state are means over any states that are degenerate with them. Those within 0.3 eV can differ, since a flatter band nearby can outweigh that state.", "The rest of the states lies in shells that aren't named, such as most elements' outer s, or in no orbital, as between the atoms.", "The remaining notes are on the crystal's structure and ground state.", "In a crystal of molecules, the gap in r²SCAN+rVV10 was typically 35 to 45% narrower than by G₀W₀ in our tests."], "values": {"filled_shells": {"C 2p": {"electrons_per_atom": 2.7, "centre_eV": -4.95, "lower_mark_eV": -9.5, "upper_mark_eV": -1.0}, "H 1s": {"electrons_per_atom": 0.7, "centre_eV": -5.76, "lower_mark_eV": -9.8, "upper_mark_eV": -2.8}, "O 2p": {"electrons_per_atom": 4.2, "centre_eV": -4.62, "lower_mark_eV": -8.6, "upper_mark_eV": -1.1}, "N 2p": {"electrons_per_atom": 3.5, "centre_eV": -3.94, "lower_mark_eV": -7.6, "upper_mark_eV": -1.9}, "S 3p": {"electrons_per_atom": 3.7, "centre_eV": -4.03, "lower_mark_eV": -7.7, "upper_mark_eV": -1.5}}, "shares_within_0.3_eV_of_the_valence_band_top_percent": {"C 2p": 61, "O 2p": 21, "S 3p": 11, "N 2p": 5, "H 1s": 1, "the rest": 2}, "shares_within_0.3_eV_of_the_conduction_band_bottom_percent": {"C 2p": 50, "N 2p": 34, "S 3p": 13, "the rest": 3}, "shares_of_the_highest_filled_state_percent": {"C 2p": 62, "O 2p": 23, "S 3p": 9, "N 2p": 4, "H 1s": 1, "the rest": 1}, "shares_of_the_lowest_empty_state_percent": {"C 2p": 51, "N 2p": 33, "S 3p": 13, "the rest": 3}}, "structure": {"cell": {"a": 6.918, "b": 8.07, "c": 11.406, "alpha": 87.11, "beta": 77.39, "gamma": 72.16}, "sites": [["C", "2i", 0.0279, 0.2391, 0.4673], ["C", "2i", 0.0494, 0.5453, 0.6831], ["C", "2i", 0.0886, 0.3544, 0.3838], ["C", "2i", 0.1236, 0.0888, 0.8055], ["C", "2i", 0.1122, 0.7732, 0.0408], ["C", "2i", 0.1709, 0.7766, 0.5168], ["C", "2i", 0.1983, 0.6668, 0.9375], ["C", "2i", 0.235, 0.8495, 0.0914], ["C", "2i", 0.2497, 0.5588, 0.6671], ["C", "2i", 0.3194, 0.0381, 0.725], ["C", "2i", 0.3094, 0.6755, 0.5833], ["C", "2i", 0.4063, 0.6401, 0.8857], ["C", "2i", 0.4005, 0.4453, 0.7367], ["C", "2i", 0.4444, 0.8213, 0.0384], ["C", "2i", 0.4728, 0.2814, 0.0641], ["H", "2i", 0.0004, 0.4556, 0.7485], ["H", "2i", 0.137, 0.1602, 0.5183], ["H", "2i", 0.1005, 0.6099, 0.9016], ["H", "2i", 0.2436, 0.3663, 0.3692], ["H", "2i", 0.2193, 0.8679, 0.453], ["H", "2i", 0.3219, 0.3775, 0.8077], ["H", "2i", 0.3105, 0.3064, 0.1077], ["H", "2i", 0.4641, 0.6884, 0.5703], ["H", "2i", 0.4579, 0.1236, 0.9241], ["H", "2i", 0.4759, 0.6518, 0.3225], ["O", "2i", 0.4891, 0.462, 0.2124], ["N", "2i", 0.0903, 0.1893, 0.8991], ["N", "2i", 0.4805, 0.0036, 0.6599], ["S", "2i", 0.0868, 0.9704, 0.218]], "relaxed_in": "r²SCAN+rVV10", "starting_structure": "a measured one from the Crystallography Open Database"}, "ground_state": {"method": "r²SCAN+rVV10", "program": "our DFT code", "energy_above_hull_meV_per_atom": 271, "magnetic_order": "none"}, "notes_on_the_results": {"notes": ["The remaining notes are on the crystal's structure and ground state.", "Its volume ends 7% smaller than in the measured structure from which it began. The calculation leaves out thermal and zero-point expansion."]}, "run_times": {"this_property": ["Our DFT code, r²SCAN+rVV10 single point with density of states (58 atoms, 48 k-points, 360-point k-mesh for the density of states): 4.7 min on 16 vCPUs (Intel Xeon)."]}}